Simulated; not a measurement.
{"formula": "InCrBr2Cl", "space_group": "P4/mmm", "property": "magnetic ground state among collinear orders", "method": {"name": "r²SCAN+U+rVV10 (U = 1 eV on Cr)", "program": "dft", "known_error": "On oxides and halides with a U in our tests, it told rightly whether a magnet has a net moment or is an antiferromagnet in 158 of 184, missed measured ordered moments by 0.3 μB on average, and gave an order to 10 of 11 that really have none. Its competing phases and elements may have used any of our builds. Put on one zero, their energies agreed within 0.13 meV per atom in nine of ten, but about one magnetic run in fifty ended in another state."}, "notes": ["The moments are spins alone, and a site's is that within a sphere whose radius is about 0.4 of its atom's shortest bond.", "The polarisation is averaged over about 0.1 eV."], "caution": "Some of these results are doubtful; see the notes after them.", "values": {"magnetic_order": "ferromagnetic", "kind_of_order_is_decided_in_this_method": true, "net_moment_μB_per_formula_unit": 4.0, "magnetisation_T": 0.35, "site_moments_μB": {"Cr": 3.52}, "spin_polarisation_at_fermi_level_percent": 100, "whole_band_gap_of_the_insulating_spin_eV": 2.97, "list_of_orders": [{"order": "parallel spins", "energy_meV_per_magnetic_atom": 0}, {"order": "spins opposed in half of the Cr–Cr pairs at 4.85 Å and none at 5.24 Å", "energy_meV_per_magnetic_atom": 35}, {"order": "spins opposed in all of the Cr–Cr pairs at 4.85 Å and none at 5.24 Å", "energy_meV_per_magnetic_atom": 58}, {"order": "spins opposed in none of the Cr–Cr pairs at 4.85 Å and half at 5.24 Å", "energy_meV_per_magnetic_atom": 119}, {"order": "spins opposed in all of the Cr–Cr pairs at 4.85 Å and all at 5.24 Å", "energy_meV_per_magnetic_atom": 211}]}, "structure": {"cell": {"a": 5.255, "c": 4.826}, "sites": [["In", "1a", 0, 0, 0], ["Cr", "1d", 0.5, 0.5, 0.5], ["Br", "2e", 0, 0.5, 0.5], ["Cl", "1c", 0.5, 0.5, 0]], "relaxed_in": "r²SCAN+U+rVV10 (U = 1 eV on Cr)", "starting_structure": "a calculated one from the Alexandria database"}, "ground_state": {"method": "r²SCAN+U+rVV10", "program": "dft", "energy_above_hull_meV_per_atom": 52}, "notes_on_the_results": {"notes": ["By their coarse meshes of k-points, the list's energies can be several meV off.", "The pairs that Br or Cl bridges at over 140° are Cr–Cl–Cr at 4.83 Å (180°); and Cr–Br–Cr at 5.25 Å (180°).", "This is the lowest state found from seven collinear starts. The list's distances and energies, per Cr, are from rougher runs with fewer k-points, on the structure relaxed from parallel spins. With the two compared states relaxed and with the full k-points, the best other state of short period (spins opposed in all of the pairs at 4.85 Å and none at 5.24 Å) lies 49 meV per Cr higher. An order that turns over less often, as with two layers up and two down, or unevenly, as with one spin in four, lies closer to parallel spins, at +35 meV per Cr in the rougher runs, but isn't counted as the best other state. The list leaves out further states, from +180 up.", "The Cr ions lie on a symmetry axis and, by a rough count from the net moment, may have their d level partly filled, and no run started from a Jahn–Teller distortion that alternates from ion to ion. So r²SCAN+U+rVV10 could have missed a gap that needs such a distortion, or an order of the orbitals or charges.", "The electrons with a U may settle in several states, and this is the lowest that a search found in this cell.", "It is a half-metal, with its gap in the minority spin.", "The crystal comes out as a metal with its U, which suits insulators: a U favours moments, and an order of charges or orbitals that would open a gap can be missed."]}}